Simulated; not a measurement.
{"formula": "Mo2SeS3", "space_group": "P3m1", "property": "Seebeck coefficient against doping and temperature", "of": {"carriers": "electrons"}, "method": {"name": "Boltzmann equation at a constant relaxation time, on r²SCAN's bands with spin–orbit coupling and without rVV10", "program": "The DFT code and BoltzTraP2 26.3.1", "known_error": "In our tests on 18 doped crystals with gaps under 1 eV in r²SCAN, it missed 76 measured coefficients by 24 μV/K in the median, and nine in ten by under 100. Our checks add no k-points between the lines that a note describes, so a value can occasionally be off by several times what they show, above all where many bands cross near an edge, as in a supercell."}, "notes": ["Each mass is that of one parabolic band with as many electrons and the same conductivity or Seebeck coefficient. Those are of the electrons alone, and count the undoped crystal's own among them.", "While one sign of carrier conducts, the coefficient depends on how the relaxation time changes with energy, and not on its length. The second set of values has scattering in proportion to the density of states, which in doped crystals missed measurements by more, nearly always falling short, and sometimes had the wrong sign.", "Doping only moves the Fermi level in the static crystal's bands, which is crude at 10²¹ per cm³. Phonon drag and polarons are left out, and whether the crystal can be so doped or so heated isn't calculated."], "caution": "Some of these results are doubtful; see the notes after them.", "structure": {"cell": {"a": 3.205, "c": 12.595}, "sites": [["Mo", "1a", 0, 0, 0], ["Mo", "1b", "1/3", "2/3", 0.4899], ["Se", "1a", 0, 0, 0.6252], ["S", "1a", 0, 0, 0.3682], ["S", "1b", "1/3", "2/3", 0.1228], ["S", "1b", "1/3", "2/3", 0.8773]], "relaxed_in": "r²SCAN+rVV10", "starting_structure": "a calculated one from the Materials Project"}, "values": {"net_doping_per_cm3": [1e+18, 1e+19, 1e+20, 1e+21], "seebeck_coefficient_microvolt_per_K": {"300 K": [-541, -343, -149, -63], "600 K": [-627, -432, -241, -109], "900 K": [-327, -488, -307, -144]}, "seebeck_coefficient_with_scattering_by_density_of_states_microvolt_per_K": {"300 K": [-529, -330, -132, -9], "600 K": [-576, -382, -184, -27], "900 K": [-50, -399, -228, -57]}, "seebeck_coefficient_by_axis_microvolt_per_K": {"a": {"300 K": [-540, -342, -148, -54], "600 K": [-620, -424, -232, -98], "900 K": [-333, -476, -294, -133]}, "c": {"300 K": [-1061, -858, -611, -130], "600 K": [-876, -694, -477, -185], "900 K": [-272, -628, -447, -210]}}, "conductivity_over_relaxation_time_1e18_per_ohm_m_s": {"300 K": [0.042, 0.42, 4.0, 33], "600 K": [0.038, 0.38, 3.7, 31], "900 K": [0.075, 0.34, 3.3, 28]}, "conductivity_over_relaxation_time_by_axis_1e18_per_ohm_m_s": {"a": {"300 K": [0.063, 0.62, 6.0, 43], "600 K": [0.055, 0.55, 5.3, 41], "900 K": [0.1, 0.47, 4.5, 36]}, "c": {"300 K": [0.00016, 0.0017, 0.032, 12], "600 K": [0.0032, 0.033, 0.4, 13], "900 K": [0.02, 0.077, 0.81, 13]}}, "undoped_seebeck_coefficient_microvolt_per_K": {"600 K": -135, "900 K": -104}, "undoped_seebeck_coefficient_with_scattering_by_density_of_states_microvolt_per_K": {"600 K": 192, "900 K": 169}, "undoped_seebeck_coefficient_by_axis_microvolt_per_K": {"a": {"600 K": -199, "900 K": -115}, "c": {"600 K": 463, "900 K": -2}}, "undoped_conductivity_over_relaxation_time_1e18_per_ohm_m_s": {"600 K": 0.0029, "900 K": 0.065}, "undoped_conductivity_over_relaxation_time_by_axis_1e18_per_ohm_m_s": {"a": {"600 K": 0.0039, "900 K": 0.088}, "c": {"600 K": 0.00083, "900 K": 0.02}}, "undoped_carriers_of_each_sign_per_cm3": {"600 K": 4.3e+16, "900 K": 1.1e+18}, "fermi_level_above_the_conduction_band_bottom_eV": {"300 K": [-0.11, -0.05, 0.03, 0.21], "600 K": [-0.26, -0.14, -0.01, 0.19], "900 K": [-0.41, -0.27, -0.08, 0.16]}, "conductivity_mass_in_electron_masses": {"300 K": [0.67, 0.68, 0.7, 0.86], "600 K": [0.75, 0.75, 0.77, 0.9], "900 K": [0.84, 0.85, 0.86, 1.0]}, "seebeck_mass_in_electron_masses": {"300 K": [1.4, 1.4, 1.3, 2.1], "600 K": [1.4, 1.4, 1.5, 2.0], "900 K": [1.6, 1.6, 1.7, 1.9]}, "highest_power_factor_over_relaxation_time_1e10_W_per_m_K2_s": {"300 K": 13, "600 K": 38, "900 K": 59}, "doping_at_that_power_factor_per_cm3": {"300 K": 1e+21, "600 K": 1e+21, "900 K": 1e+21}, "seebeck_coefficient_at_that_power_factor_microvolt_per_K": {"300 K": -63, "600 K": -109, "900 K": -144}, "with_a_coefficient_of_at_least_100_microvolt_per_K": {"highest_power_factor_over_relaxation_time_1e10_W_per_m_K2_s": {"300 K": 9.1}, "doping_at_that_power_factor_per_cm3": {"300 K": 8e+19}, "seebeck_coefficient_at_that_power_factor_microvolt_per_K": {"300 K": -168}}, "gap_of_these_bands_eV": 0.8}, "ground_state": {"method": "r²SCAN+rVV10", "program": "dft", "energy_above_hull_meV_per_atom": 7, "magnetic_order": "none"}, "notes_on_the_results": {"notes": ["The undoped crystal's own electrons and holes change the coefficient by 10 μV/K or more up to 10¹⁹ per cm³ at 900 K, and the second set's often at heavier doping and lower temperature too. Those values hang on the gap, and on giving electrons and holes the same relaxation time. r²SCAN usually makes a gap too narrow. HSE06 gives these bands a gap of 1.16 eV.", "The bands have a gap of 0.80 eV, against a gap of 0.81 eV without spin–orbit coupling.", "The sums count the calculated bands' states within 1.2 eV of the band edges, with BoltzTraP2's limit on the Fermi function's argument (fd._FD_XMAX) set to 60. For the second set, our script finds the mean squared velocity at each energy in bins of 0.005 meV, on up to eight randomly shifted k-meshes.", "BoltzTraP2 interpolated the bands from 351 k-points that symmetry leaves distinct, and misses further points near the edges by about 1 meV. The crystal's lattice planes lie up to 12.6 Å apart, so each k-point near a band edge was put on a line of 12 across the zone, at right angles to those planes. As a check, the sums were repeated with lines of half as many, and with a Fourier series that is smoother from one line to the next, each time with other random shifts. That changes the given tables of Seebeck coefficients and conductivities by 3% or less, with a coefficient's size taken as at least 86 μV/K and at most 500.", "The undoped values hang on the gap, and the coefficient above all on the assumption that electrons and holes have the same relaxation time. At 600 and 900 K the two sets disagree even in its sign, so the bands alone don't settle it. At 600 K they hold only for a perfect crystal, since a real one's defects can outnumber so few carriers. At 300 K so few carriers cross the gap that they aren't given.", "The values without an axis are for grains of all orientations side by side. It can conduct under 5% as well along c as it does at best, so the coefficient there is of little use, and a few carriers of the other sign can set it.", "The highest power factor is sought among the dopings of 10¹⁷ to 10²¹ per cm³ that give the coefficient the carriers' own sign, and leave the Fermi level within 0.5 eV of the gap. At 300, 600 and 900 K it is still rising at one of those limits. At 300 K its coefficient is under 100 μV/K in size, so the carriers' own conduction of heat would leave a poor thermoelectric.", "The remaining notes are on the crystal's structure and ground state.", "An estimate puts this formula's other structure higher. It rests on a stored DFT result in the DFT code's r²SCAN, shifted by a fit to the scale of the DFT code's r²SCAN+rVV10. Only the shift depends on a structure that a learned potential relaxed.", "At its size, the gap in r²SCAN+rVV10 is typically 20 to 40% too narrow, by our tests, and can be under half the real one."]}, "run_times": {"this_property": ["r²SCAN single point, 2 runs (6 atoms): 5 s (98 k-points) and 9 s (432 k-points) on 4 vCPUs (Intel Xeon).", "r²SCAN single point with band energies, 2 runs (6 atoms, 225 k-points): 8 s (bands at 17 k-points) and 17 s (bands at 179 k-points) on 4 vCPUs (Intel Xeon).", "r²SCAN+SOC single point with band energies, 4 runs (6 atoms, 225 k-points): from 16 s (bands at 50 k-points) to 2.4 min (bands at 240 k-points) on 4 vCPUs, summing to 3.8 min.", "BoltzTraP2, band interpolation and Boltzmann transport, 3 runs (6 atoms, 12 bands): from 26 s (189 irreducible k-points) to 27 s (351 irreducible k-points) on 4 vCPUs (Intel Xeon), summing to 80 s.", "Together these used 23 vCPU-minutes."]}}